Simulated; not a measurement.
{"guest": "Ni", "face": "CoSi(100)", "about": "Ni in place of Si, from the face inwards. That bears on whether it gathers at the face of a growing film of CoSi, or is buried in it. The face was cut from the crystal with a = 4.42 Å, with Co and Si outermost. In r²SCAN+rVV10 a thinner clean slab has a lower magnetic state, which isn't used.", "method": "Plane-wave PAW DFT in VASP 6.6.1, with its usual datasets at 450 eV. rev-vdW-DF2 made the structures, from the proposals of the learned potential PET-MAD. RPBE, BEEF-vdW and r²SCAN+rVV10 are single points on those, with all lengths scaled to each one's own lattice. The face is an ideal one, in a small cell with no other defect, and energies are electronic unless they say otherwise. The slab is Co40Si40, 9.7 Å thick with its lowest 24 atoms held, in a cell of 0.78 nm² by 23.3 Å. Its k-mesh is 3×3 for structures and 4×4 shifted for energies, which are extrapolated from a Gaussian smearing of 0.2 eV, and have a dipole correction. The slab's runs have no spin, and each state was tested for a magnet from one start in rev-vdW-DF2. Against rev-vdW-DF2's, lengths are +0.9% in RPBE, +0.3% in BEEF-vdW, -0.9% in r²SCAN+rVV10. The guest is counted from ferromagnetic solid Ni, and the atom that it replaces from solid Si, which needn't be in equilibrium with this compound.", "search": "One Si atom was replaced in each of 4 of its planes. At each site, PET-MAD relaxed 32 starts up to 1.5 Å off the site, and DFT the lowest one or two that stayed within 2.4 Å of it and left the other atoms on theirs. Any structure in which whole planes of the film had slid was set aside, even if lower, since these values are for the unfaulted film. The guest may be lower between the atoms, on top of the face, or where a neighbour has filled the site, none of which is sought here, and nor is any barrier.", "known_errors": ["Our check against measurements, mostly quoted ones, had only lone atoms in pure metals, with no halogen and only two on a lattice site. It added the interstitials' zero-point energies. For the deepest H's energy against the enthalpy of solution in the bulk, in 14 cases (H), rev-vdW-DF2 was off by a mean 0.11 eV (24% of their mean size), and by 21% in the changes between them, which met our mark. The first figure is 42% in RPBE, 52% in BEEF-vdW and 23% in r²SCAN+rVV10. For the face's state against the deepest, beside the enthalpy of segregation, in 15 cases (C, S, Si and H), rev-vdW-DF2 was off by a mean 0.29 eV (23% of their mean size), and by 56% in the changes between them, which missed our mark. The first figure is 25% in RPBE, 25% in BEEF-vdW and 30% in r²SCAN+rVV10. Those on a lattice site were off by 0.70 eV (50%) and 0.75 eV (79%), against measurements that we had marked beforehand as weak.", "In random samples, the differences between a case's states and tops moved by a mean 0.01 eV (1% of their mean size) and at most 0.10 eV, in 174 cases, with two more k-points each way in rev-vdW-DF2. Lone atoms' formation energies then moved by a mean 0.01 eV (1% of their mean size) and at most 0.14 eV, in 171 cases. The Bader charges' grid wasn't tested.", "Our DFT code, a second code with its own datasets, differed on the energies between states and tops by a mean 0.02 eV (1% of their mean size) and at most 0.14 eV, in 122 cases, and in r²SCAN+rVV10 by a mean 0.02 eV (1% of their mean size) and at most 0.15 eV, in 122 cases. It didn't repeat the formation energies.", "On lattice sites, a larger slab moved those differences in rev-vdW-DF2 by a mean 0.11 eV (13% of their mean size) and at most 0.53 eV, in 18 cases, and the formation energies by a mean 0.09 eV (5% of their mean size) and at most 0.59 eV, in 20 cases.", "Between the atoms, a larger slab moved those differences in rev-vdW-DF2 by a mean 0.08 eV (4% of their mean size) and at most 0.37 eV, in 9 cases, and the formation energies by a mean 0.05 eV (4% of their mean size) and at most 0.20 eV, in 9 cases.", "With three times the starts, on the same potential, 1 of 119 states and 1 of 15 tops were new or over 0.05 eV lower."], "sites": [{"site_under_the_outermost_atoms_Å": 0.0, "the_guest_lies": "in the site", "formation_energy_eV": {"rev-vdW-DF2": 1.74, "RPBE": 1.61, "BEEF-vdW": 1.62, "r²SCAN+rVV10": 1.98, "range": "0.37 eV, 21% of their mean size", "signs": "agree"}, "energy_over_that_at_4.4_Å_eV": {"rev-vdW-DF2": 0.16, "RPBE": 0.06, "BEEF-vdW": 0.01, "r²SCAN+rVV10": 0.19, "range": "0.18 eV, 171% of their mean size", "signs": "too near zero to tell"}, "in_rev-vdW-DF2": {"move_off_the_site_Å": 0.15, "height_over_the_clean_face's_outermost_atoms_Å": -0.03, "nearest_neighbours_Å": {"Co": [2.4, 2.41, 2.41, 2.46, 2.47], "Si": [2.47, 2.54, 2.63]}, "bader_charge_e": -0.09, "largest_move_of_a_film_atom_Å": 0.13, "it_and_its_neighbours_Å": "Ni 0.00 0.00 -0.03; Co -0.96 2.20 -0.05; Co -0.05 -1.02 -2.21; Co 2.25 -0.07 -0.91; Co -0.97 -2.25 -0.12; Si 1.28 2.04 -0.58; Co -2.33 -0.10 -0.86; Si -0.86 1.20 -2.09; Si 1.26 -2.23 -0.61"}}, {"site_under_the_outermost_atoms_Å": 0.6, "the_guest_lies": "in the site", "formation_energy_eV": {"rev-vdW-DF2": 1.52, "RPBE": 1.46, "BEEF-vdW": 1.45, "r²SCAN+rVV10": 1.75, "range": "0.30 eV, 19% of their mean size", "signs": "agree"}, "energy_over_that_at_4.4_Å_eV": {"rev-vdW-DF2": -0.06, "RPBE": -0.1, "BEEF-vdW": -0.16, "r²SCAN+rVV10": -0.04, "range": "0.12 eV, of values near zero", "signs": "agree"}, "in_rev-vdW-DF2": {"move_off_the_site_Å": 0.1, "height_over_the_clean_face's_outermost_atoms_Å": -0.74, "nearest_neighbours_Å": {"Co": [2.36, 2.36, 2.4, 2.45, 2.47, 2.52], "Si": [2.54, 2.69, 2.7, 2.71, 2.72]}, "bader_charge_e": -0.06, "largest_move_of_a_film_atom_Å": 0.12, "it_and_its_neighbours_Å": "Ni 0.00 0.00 -0.74; Co 2.25 0.08 -0.04; Co -2.27 0.10 -0.08; Co 0.88 -2.23 -0.82; Co -1.36 1.41 -2.21; Co 0.88 2.30 -0.87; Co -0.04 -0.88 -3.09; Si -1.35 -2.04 -0.03; Si -2.15 -0.78 -2.16; Si 2.17 -0.80 -2.13; Si -1.35 2.26 -0.05; Si 0.82 1.36 -2.94"}}, {"site_under_the_outermost_atoms_Å": 3.0, "the_guest_lies": "in the site", "formation_energy_eV": {"rev-vdW-DF2": 1.58, "RPBE": 1.54, "BEEF-vdW": 1.59, "r²SCAN+rVV10": 1.79, "range": "0.25 eV, 15% of their mean size", "signs": "agree"}, "energy_over_that_at_4.4_Å_eV": {"rev-vdW-DF2": 0.0, "RPBE": -0.01, "BEEF-vdW": -0.02, "r²SCAN+rVV10": -0.01, "range": "0.02 eV, of values near zero", "signs": "too near zero to tell"}, "in_rev-vdW-DF2": {"move_off_the_site_Å": 0.02, "height_over_the_clean_face's_outermost_atoms_Å": -2.99, "nearest_neighbours_Å": {"Co": [2.41, 2.44, 2.45, 2.45, 2.49, 2.5, 2.51], "Si": [2.57, 2.61, 2.63, 2.63, 2.64, 2.65]}, "bader_charge_e": -0.09, "largest_move_of_a_film_atom_Å": 0.18, "it_and_its_neighbours_Å": "Ni 0.00 0.00 -2.99; Co -2.25 0.05 -2.12; Co -0.09 0.97 -0.75; Co 1.42 -1.39 -4.43; Co -0.93 2.27 -2.98; Co -0.94 -2.31 -3.05; Co 2.35 -0.01 -2.12; Co 0.07 0.92 -5.32; Si 1.31 -2.08 -2.23; Si -0.77 -1.32 -5.11; Si 1.30 2.14 -2.20; Si -2.11 0.82 -4.33; Si 2.13 0.79 -4.33; Si -0.82 -1.27 -0.81"}}, {"site_under_the_outermost_atoms_Å": 4.4, "the_guest_lies": "in the site", "formation_energy_eV": {"rev-vdW-DF2": 1.58, "RPBE": 1.55, "BEEF-vdW": 1.6, "r²SCAN+rVV10": 1.79, "range": "0.24 eV, 15% of their mean size", "signs": "agree"}, "in_rev-vdW-DF2": {"move_off_the_site_Å": 0.06, "height_over_the_clean_face's_outermost_atoms_Å": -4.39, "nearest_neighbours_Å": {"Co": [2.44, 2.44, 2.45, 2.45, 2.49, 2.49, 2.49], "Si": [2.57, 2.62, 2.63, 2.63, 2.63, 2.65]}, "bader_charge_e": -0.1, "largest_move_of_a_film_atom_Å": 0.18, "it_and_its_neighbours_Å": "Ni 0.00 0.00 -4.39; Co 0.01 -0.94 -6.63; Co -2.27 0.00 -5.28; Co 1.40 1.40 -2.95; Co -0.92 -2.28 -4.37; Co -0.93 2.31 -4.32; Co 2.32 0.03 -5.29; Co 0.07 -0.92 -2.07; Si 1.31 2.08 -5.15; Si -0.82 1.29 -6.52; Si 1.31 -2.14 -5.16; Si -0.78 1.32 -2.25; Si -2.12 -0.81 -3.05; Si 2.13 -0.80 -3.03"}}], "doubts": ["Some of these results are doubtful; see the notes after them."], "notes_on_the_results": {"doubts": ["The clean slab may be a magnet, as its test with spin gave no usable energy.", "The state at 0.0 Å is 0.02 eV lower with spin in rev-vdW-DF2, with a moment of 1.8 μB. Every method's energy includes that gain, and the structure wasn't relaxed with it."]}, "run_times": ["rev-vdW-DF2 single points on a crystal at several volumes in VASP, 3 runs (1 to 8 atoms): 356 to 525 s each on 16 vCPUs (AMD EPYC).", "RPBE single points on a crystal at several volumes in VASP, 3 runs (1 to 8 atoms): 23 to 93 s each on 16 vCPUs (AMD EPYC).", "BEEF-vdW single points on a crystal at several volumes in VASP, 3 runs (1 to 8 atoms): 380 to 598 s each on 16 vCPUs (AMD EPYC).", "r²SCAN+rVV10 single points on a crystal at several volumes in VASP, 3 runs (1 to 8 atoms): 106 to 367 s each on 16 vCPUs (AMD EPYC).", "a search with the learned potential PET-MAD, 5 runs (80 atoms): 61 to 114 s each on 16 vCPUs (AMD EPYC).", "rev-vdW-DF2 relaxation of a slab in VASP, with the learned potential PET-MAD choosing the steps, 6 runs (80 atoms): 632 to 1,248 s each on 16 vCPUs (AMD EPYC, Intel Xeon).", "rev-vdW-DF2 single point on a slab in VASP, with Bader's charges by critic2, 5 runs (80 atoms): 501 to 956 s each on 16 vCPUs (AMD EPYC, Intel Xeon).", "RPBE, BEEF-vdW and r²SCAN+rVV10 single points on a slab in VASP, 5 runs (80 atoms): 2,099 to 3,926 s each on 16 vCPUs (AMD EPYC).", "rev-vdW-DF2 test for spin in VASP, 5 runs (80 atoms): 2,934 to 7,568 s each on 16 vCPUs (AMD EPYC, Intel Xeon)."]}